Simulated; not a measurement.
{"formula": "C12H18Fe3N4O18", "space_group": "P-1", "property": "orbital make-up of the electronic states", "method": {"name": "r²SCAN+U+rVV10 (U = 2.5 eV on Fe), with Löwdin's projections of the states", "program": "our DFT code", "known_error": "In our tests on eleven compounds of Cr to Ni, VASP's U, which acts on other orbitals than our DFT code's, gave the d states 1 to 9 points more of the valence edge, in one made the lowest empty state another band's, and moved the d states' centre up by up to 0.4 eV and the anion's p down by up to 0.6 in the five where those were compared, while another choice of orbitals often changes a share by 10 to 60% of itself."}, "notes": ["Our DFT code projects the states on free atoms' orbitals, made orthogonal by Löwdin's method, and our own script averages over energy, so counts and shares are approximate.", "A shell's centre is the mean energy of the middle 80% of its filled states, over all its element's atoms, and its marks are the means around their 10% and 90% points. Its count includes its share of the bonds, so a formally empty shell has one too.", "What a shell has below the lowest energy that is counted, as in the 2s bands of N, O and F, is left out, so its count can be short.", "Energies are from the valence-band top, and states are counted down to −12 eV. A shell may have gaps between its marks, so its centre is a mean and needn't be a level. Weight in a distant band can pull a mark far out, and the centre too.", "The U lowers the filled states of the shell that it acts on and raises the empty ones, so these figures depend on its size.", "The shares of the highest filled and the lowest empty state are means over any states that are degenerate with them. Those within 0.3 eV can differ, since a flatter band nearby can outweigh that state.", "The rest of the states lies in shells that aren't named, such as most elements' outer s, or in no orbital, as between the atoms. Most metals' empty p shells aren't projected on, so their neighbours' counts and shares take in part of that weight.", "The remaining notes are on the crystal's structure and ground state.", "In our tests on oxides, the gap in r²SCAN with a U missed measured ones by 0.5 eV on average, and was about as often too wide as too narrow.", "r²SCAN+U+rVV10 can choose the wrong magnetic order, or give one to a crystal that really has none."], "caution": "The crystal's structure or ground state is in some doubt; see the notes after the results.", "structure": {"cell": {"a": 7.266, "b": 8.846, "c": 9.176, "alpha": 109.98, "beta": 109.73, "gamma": 97.98}, "sites": [["N", "2i", 0.1012, 0.1803, 0.2606], ["N", "2i", 0.1079, 0.2705, 0.5383], ["H", "2i", 0.2534, 0.6933, 0.2465], ["H", "2i", 0.3001, 0.8363, 0.4218], ["H", "2i", 0.2968, 0.8629, 0.9569], ["H", "2i", 0.3238, 0.5952, 0.4803], ["H", "2i", 0.3745, 0.9787, 0.1552], ["H", "2i", 0.3742, 0.8261, 0.681], ["H", "2i", 0.3297, -0.0147, 0.6646], ["H", "2i", 0.4776, 0.2646, 0.9767], ["H", "2i", 0.4727, 0.6406, 0.126], ["Fe", "1a", 0, 0, 0], ["Fe", "2i", 0.103, 0.2453, 0.7669], ["C", "2i", 0.0499, 0.1481, 0.3788], ["C", "2i", 0.196, 0.3374, 0.2973], ["C", "2i", 0.2009, 0.427, 0.5715], ["C", "2i", 0.2278, 0.3685, 0.1546], ["C", "2i", 0.2403, 0.556, 0.7453], ["C", "2i", 0.2501, 0.4686, 0.4541], ["O", "2i", 0.0621, 0.9951, 0.6619], ["O", "2i", 0.1336, 0.2477, 0.0078], ["O", "2i", 0.1819, 0.5036, 0.8383], ["O", "2i", 0.2155, 0.7931, 0.2989], ["O", "2i", 0.2828, 0.9603, 0.0399], ["O", "2i", 0.3269, 0.7074, 0.788], ["O", "2i", 0.3385, 0.508, 0.1898], ["O", "2i", 0.4147, 0.9117, 0.6432], ["O", "2i", 0.429, 0.265, 0.8646]], "relaxed_in": "r²SCAN+U+rVV10 (U = 2.5 eV on Fe)", "starting_structure": "a measured one from the Crystallography Open Database"}, "values": {"filled_shells": {"N 2p": {"electrons_per_atom": 3.4, "centre_eV": -5.33, "lower_mark_eV": -9.7, "upper_mark_eV": -2.1}, "H 1s": {"electrons_per_atom": 0.4, "centre_eV": -8.52, "lower_mark_eV": -9.8, "upper_mark_eV": -5.6}, "Fe 3d": {"electrons_per_atom": 6.1, "centre_eV": -3.35, "lower_mark_eV": -6.2, "upper_mark_eV": -0.4}, "C 2p": {"electrons_per_atom": 2.0, "centre_eV": -6.82, "lower_mark_eV": -9.9, "upper_mark_eV": -2.9}, "O 2p": {"electrons_per_atom": 4.9, "centre_eV": -5.26, "lower_mark_eV": -9.2, "upper_mark_eV": -2.5}}, "shares_within_0.3_eV_of_the_valence_band_top_percent": {"Fe 3d": 89, "O 2p": 5, "C 2p": 4, "N 2p": 1, "the rest": 1}, "shares_within_0.3_eV_of_the_conduction_band_bottom_percent": {"C 2p": 45, "N 2p": 31, "O 2p": 16, "Fe 3d": 4, "the rest": 3}, "shares_of_the_highest_filled_state_percent": {"Fe 3d": 89, "O 2p": 5, "C 2p": 4, "the rest": 1}, "shares_of_the_lowest_empty_state_percent": {"C 2p": 45, "N 2p": 34, "O 2p": 16, "Fe 3d": 2, "the rest": 3}, "other_spins_edge_below_the_valence_band_top_eV": 0.27, "other_spins_edge_above_the_conduction_band_bottom_eV": 0.01, "top_and_bottom_have_opposite_spins": false}, "ground_state": {"method": "r²SCAN+U+rVV10", "program": "our DFT code", "energy_above_hull_meV_per_atom": 109, "magnetic_order": "ferrimagnetic", "kind_of_order_is_decided_in_this_method": false}, "notes_on_the_results": {"notes": ["The remaining notes are on the crystal's structure and ground state.", "Its volume ends 5% smaller than in the measured structure from which it began. The calculation leaves out thermal and zero-point expansion.", "The magnetic order is undecided, since the lowest states are too close to rank with confidence.", "The electrons with a U may settle in several states, and this is the lowest that a search found in this cell."]}, "run_times": {"this_property": ["Our DFT code, r²SCAN+U+rVV10 single point with density of states (55 atoms, 4×4×4 k-mesh, 441-point k-mesh for the density of states, spin-polarised): 6.7 min on 16 vCPUs (AMD EPYC)."]}}